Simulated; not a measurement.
{"formula": "SrPt5", "space_group": "P6/mmm", "property": "surface energy and work function", "of": {"face": "(1 0 -1 0)", "terminations": ["Pt, with 2 Pt at 0.79 Å beneath it as cut", "SrPt, with Pt at 1.57 Å beneath it as cut"]}, "method": {"name": "r²SCAN on a slab", "program": "dft", "known_error": "In our r²SCAN tests, work functions were 0.2 eV too low on average and up to 0.7 (37 faces of 16 crystals), and five elements' mean surface energies within 21% of measurement; compounds' are untested."}, "notes": ["The surface stress is rough: in our test on one face of a metal, it went from 0.8 to 1.9 N/m with the mesh and the thickness.", "The cut breaks 29.5 Sr–Pt (3.15 to 3.49 Å) and 21.1 Pt–Pt (2.69 to 3.15 Å) bonds per nm², for the two new faces together.", "The slab's two sides differ, so its energy and stress are their means, and any pair of numbers is in the order of the terminations.", "The slab is bare and stoichiometric. A learned potential (PET-OMat) chose its cut and starting positions, from which r²SCAN relaxed it, with its middle held. A reconstruction may have been missed, and no other thickness was tried.", "The values leave out spin–orbit coupling."], "values": {"mean_surface_energy_J_per_m2": 1.56, "work_function_eV": [5.68, 3.31], "mean_tensile_surface_stress_averaged_over_directions_N_per_m": 1.2, "outer_atoms_move_out_from_slab_middle_A": [{"Pt": -0.33}, {"Sr": -0.09, "Pt": 0.01}]}, "structure": {"cell": {"a": 5.453, "c": 4.354}, "sites": [["Sr", "1a", 0, 0, 0], ["Pt", "2c", "1/3", "2/3", 0], ["Pt", "3g", 0.5, 0, 0.5]], "relaxed_in": "r²SCAN", "starting_structure": "a measured one from the Crystallography Open Database", "slab": {"atoms": 18, "thickness_A": 14.2, "surface_cell": {"a": 4.35, "b": 5.45, "gamma": 90.0}}}, "ground_state": {"method": "r²SCAN", "program": "dft", "energy_above_hull_meV_per_atom": 0, "magnetic_order": "none"}, "notes_on_the_results": {"notes": ["Another cut of this face gives 1.66 J/m²."]}, "run_times": {"this_property": ["The learned potential PET-OMat, first guess at the structure, which DFT may not use (6 atoms): 8 s on 4 vCPUs (AMD EPYC).", "The learned potential PET-OMat, screening and relaxations of candidate slabs, 3 runs (at most 112 atoms): from 45 s (1 face) to 3.0 min (12 faces) on 16 vCPUs (AMD EPYC), summing to 4.5 min.", "r²SCAN relaxation in a fixed cell, 6 runs (cell with vacuum): from 73 s (24 atoms, 49 k-points, 4 steps) to 89 min (60 atoms, 24 k-points, 6 steps) on 16 vCPUs (AMD EPYC), summing to 2.4 h.", "r²SCAN single point, 8 runs: from 34 s (24 atoms, 100 k-points, cell with vacuum) to 34 min (60 atoms, 48 k-points, cell with vacuum) on 16 vCPUs, summing to 80 min.", "r²SCAN single point, 3 runs (6 atoms): from 16 s (1,500 k-points) to 1.9 min (2,100 k-points) on 4 vCPUs (Intel Xeon), summing to 3.5 min.", "Together these used 61 vCPU-hours.", "These runs were for 6 cuts of its faces together."]}}